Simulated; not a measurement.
{"formula": "ScAuAl", "space_group": "P-62c", "property": "surface energy and work function", "of": {"face": "(0 0 0 1)", "terminations": ["Sc3Au, with Au at 1.70 Å beneath it as cut", "Au, with 3 Al at 0.14 Å beneath it as cut"]}, "method": {"name": "r²SCAN on a slab", "program": "dft", "known_error": "In our r²SCAN tests, work functions were 0.2 eV too low on average and up to 0.7 (37 faces of 16 crystals), and five elements' mean surface energies within 21% of measurement; compounds' are untested."}, "notes": ["The surface stress is rough: in our test on one face of a metal, it went from 0.8 to 1.9 N/m with the mesh and the thickness.", "The cut breaks 20.0 Sc–Al (3.04 to 3.19 Å), 13.3 Sc–Au (2.84 to 2.89 Å), 6.7 Au–Al (2.62 Å) and 6.7 Sc–Sc (3.69 Å) bonds per nm², for the two new faces together.", "The slab's two sides differ, so its energy and stress are their means, and any pair of numbers is in the order of the terminations.", "The slab is bare and stoichiometric. A learned potential (PET-OMat) chose its cut and starting positions, from which r²SCAN relaxed it, with its middle held. A reconstruction may have been missed, and no other thickness was tried.", "The values leave out spin–orbit coupling."], "values": {"mean_surface_energy_J_per_m2": 1.62, "work_function_eV": [3.15, 4.29], "mean_tensile_surface_stress_averaged_over_directions_N_per_m": 0.8, "outer_atoms_move_out_from_slab_middle_A": [{"Sc": -0.14, "Au": -0.05}, {"Au": -0.19}]}, "structure": {"cell": {"a": 7.204, "c": 7.366}, "sites": [["Sc", "6h", 0.0132, 0.4111, 0.25], ["Au", "2b", 0, 0, 0.25], ["Au", "4f", "1/3", "2/3", 0.5185], ["Al", "6g", 0.7408, 0, 0]], "relaxed_in": "r²SCAN", "starting_structure": "a calculated one from the Materials Project", "slab": {"atoms": 36, "thickness_A": 14.7, "surface_cell": {"a": 7.2, "b": 7.2, "gamma": 120.0}}}, "ground_state": {"method": "r²SCAN", "program": "dft", "energy_above_hull_meV_per_atom": 0, "magnetic_order": "none"}, "run_times": {"this_property": ["The learned potential PET-OMat, first guess at the structure, which DFT may not use (18 atoms): 11 s on 4 vCPUs (AMD EPYC).", "The learned potential PET-OMat, screening and relaxations of candidate slabs, 4 runs: from 48 s (at most 112 atoms, 1 face) to 3.8 min (at most 112 atoms, 12 faces) on 16 vCPUs, summing to 7.6 min.", "r²SCAN relaxation in a fixed cell, 4 runs (cell with vacuum): from 33 s (36 atoms, 25 k-points, 6 steps) to 2.9 min (72 atoms, 12 k-points, 5 steps) on 16 vCPUs (AMD EPYC), summing to 6.6 min.", "r²SCAN single point, 7 runs: from 18 s (18 atoms, 576 k-points) to 3.2 min (72 atoms, 30 k-points, cell with vacuum) on 16 vCPUs (AMD EPYC), summing to 9.9 min.", "Together these used 6.4 vCPU-hours.", "These runs were for 4 cuts of its faces together."]}}